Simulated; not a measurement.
{"formula": "BaLaON", "space_group": "Pca2_1", "property": "effective masses", "method": {"name": "r²SCAN without spin–orbit coupling or phonons, as the bare bands' conductivity masses, averaged over each edge's carriers at 300 K", "program": "The DFT code and BoltzTraP2 26.3.1", "known_error": "In our tests against HSE06 with spin–orbit coupling, r²SCAN's mean masses were 8% off for the electrons of 12 semiconductors and 13% off for the holes of nine, which were mostly too light."}, "notes": ["A carrier's mass is the harmonic mean over directions.", "The distance to the next band is the least at one k-point, among the states within 0.1 eV of the edge.", "Coordinates of k are in the reciprocal axes of the conventional cell.", "The remaining notes are on the crystal's structure and ground state.", "The gap in r²SCAN is typically 20 to 30% too narrow, by our tests."], "structure": {"cell": {"a": 7.524, "b": 8.709, "c": 5.713}, "sites": [["Ba", "4a", 0.084, 0.1315, 0], ["La", "4a", 0.0858, 0.6177, -0.0078], ["O", "4a", 0.068, 0.1403, 0.5288], ["N", "4a", 0.095, 0.6073, 0.5669]], "relaxed_in": "r²SCAN", "starting_structure": "a calculated one from the Open Quantum Materials Database"}, "values": {"electron_mass_mₑ": 0.48, "electron_masses_by_direction_mₑ": {"along a": 0.44, "along c": 0.5, "along b": 0.5}, "electron_density_of_states_mass_mₑ": 0.46, "effective_density_of_conduction_states_at_300_K_per_cm3": 7.9e+18, "conduction_bottom_at": "Γ", "distance_to_the_next_conduction_band_eV": 0.29, "hole_mass_mₑ": 2.0, "hole_masses_by_direction_mₑ": {"along c": 1.5, "along a": 1.6, "along b": 5.4}, "hole_density_of_states_mass_mₑ": 2.0, "effective_density_of_valence_states_at_300_K_per_cm3": 7.3e+19, "valence_top_at": "zone-boundary point k = (0, 0.5, 0)", "distance_to_the_next_valence_band_eV": 0.12}, "ground_state": {"method": "r²SCAN", "program": "dft", "energy_above_hull_meV_per_atom": 52, "magnetic_order": "none"}, "run_times": {"this_property": ["r²SCAN single point with band energies, 5 runs (16 atoms, 24 k-points): from 18 s (bands at 36 k-points) to 44 s (bands at 320 k-points) on 16 vCPUs (AMD EPYC), summing to 2.8 min.", "r²SCAN single point with band energies (16 atoms, 24 k-points, bands at 4 k-points): 16 s on 4 vCPUs (AMD EPYC).", "BoltzTraP2, band interpolation and Boltzmann transport (16 atoms, 8 bands, 369 irreducible k-points): 9 s on 4 vCPUs (Intel Xeon).", "Together these used 47 vCPU-minutes."]}}